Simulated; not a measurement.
{"formula": "PbS", "space_group": "I4/mmm", "property": "electronic permittivity and Born charges", "method": {"name": "HSE06 perturbation theory, with the ions held, on the structure from r²SCAN+rVV10", "program": "dft", "known_error": "In our tests of HSE06 on 19 crystals without moments, the electronic permittivity was typically 2% from the measured one, and at worst 35% too low."}, "notes": ["The indices and the reflectance, at normal incidence, hold well below the gap and above the vibrations, and the polarisability is by Clausius and Mossotti's relation. A single permittivity is a mean over directions, and the single index and the reflectance follow from the mean electronic permittivity. The principal indices are listed lowest first, and the birefringence is their spread.", "Tensors have x along a and y in the plane of a and b, and a Born tensor is that of the atom at its site's listed position, with a row for each direction of the field.", "The structure's stability wasn't tested in HSE06.", "The values leave out spin–orbit coupling.", "The remaining notes are on the crystal's structure and ground state.", "With spin–orbit coupling a gap in r²SCAN+rVV10 is usually too narrow, so it needn't be nearer the real one than the gap without."], "caution": "Some of these results are doubtful; see the notes after them.", "structure": {"cell": {"a": 4.184, "c": 13.014}, "sites": [["Pb", "4e", 0, 0, 0.1404], ["S", "4e", 0, 0, 0.3455]], "relaxed_in": "r²SCAN+rVV10", "starting_structure": "a calculated one from the Alexandria database"}, "values": {"electronic_permittivity": 9.58, "refractive_index": 3.09, "principal_refractive_indices": [2.537, 3.339, 3.339], "birefringence": 0.802, "reflectance_below_the_gap": 0.262, "electronic_polarisability_Å3_per_formula_unit": 10.1, "electronic_permittivity_tensor": [[11.1, 0, 0], [0, 11.1, 0], [0, 0, 6.44]], "born_charges_e": [{"site": "Pb", "mean": 3.62, "tensor": [[4.47, 0, 0], [0, 4.47, 0], [0, 0, 1.91]]}, {"site": "S", "mean": -3.62, "tensor": [[-4.47, 0, 0], [0, -4.47, 0], [0, 0, -1.91]]}]}, "measured": ["Measured on PbS (rock-salt, Fm-3m): electronic permittivity 18.4.", "Measured on PbS (Fm-3m): electronic permittivity 17 (298 K).", "Measured on PbS (Fm-3m): electronic permittivity 17.2 (298 K).", "Measured on PbS (Fm-3m): refractive index 4.17 (long-wavelength limit, n infinity).", "Measured on PbS (Fm-3m): refractive index 4.2 (at 1900 nm, 298 K).", "Measured on PbS (Fm-3m): refractive index 3.9 (at 589 nm)."], "ground_state": {"method": "r²SCAN+rVV10", "program": "dft", "energy_above_hull_meV_per_atom": 78, "magnetic_order": "none"}, "notes_on_the_results": {"notes": ["Where the gap without exact exchange is narrow or closed, as it is here, HSE06's electronic permittivity can be far off. In our test on PbS, as HSE06 relaxed it, it was 24% too low.", "The remaining notes are on the crystal's structure and ground state.", "The crystal lies 78 meV per atom above another structure of this formula, a measured one (COD 9013402) in space group Fm-3m.", "Spin–orbit coupling narrows the gap in r²SCAN+rVV10 little, if at all. In our tests on such compounds of Pb, Bi or Po, that gap was typically 20 to 30% narrower than HSE06's, which may itself be too wide."]}, "run_times": {"this_property": ["HSE06 single point (4 atoms, 36 k-points): 8 s on 16 vCPUs (Intel Xeon).", "HSE06 DFPT permittivity and Born charges with their ground state (4 atoms, 36 k-points, 864-point k-mesh for the field's response in a reduced basis, 1,568-point k-mesh for the sum of the electric susceptibility, 18-point k-mesh for the exact exchange in that response): 5.3 min on 32 vCPUs (Intel Xeon).", "Together these used 2.9 vCPU-hours."]}}